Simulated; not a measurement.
{"series": "Films of W5Si3 (W5Si3 type) with diffuse faces", "what_changes": "the face and the current's direction", "about": "These values are gathered from the members' own records, and the series may have further members that aren't given here. A pair of members is compared in the methods that have both. The methods disagree on it if two put it in opposite orders, each by more than any stated margin, and it's otherwise too close to tell if one is within that margin. Signs are counted likewise. A percentage is null where the mean size is within the margin. Agreement between methods doesn't show that they're right.", "quantities": [{"quantity": "the resistivity at 10 nm and 295 K, in µΩ cm", "methods_and_checks": ["Plane-wave PAW DFT, on perfect crystals, each at its functional's own 0 K lattice. Each film or square line is a flawless single crystal at 295 K, with the bulk's bands, and with walls that are assumed to scatter every electron diffusely. Grain boundaries, liners, surface states and confinement are left out, so the narrowest widths only show that model's limit. It's solved in the relaxation-time approximation, in which each state takes the transport time of the nearest patch of the Fermi surface in the bulk's full Boltzmann solution for scattering by phonons. A mean is over 192 evenly spread orientations, as for long grains in series. This model passed its lab check on elemental metals' films. With diffuse faces the main method differed from 16 measured rises in resistivity of thin single-crystal films, of 6 elemental metals and nearly all from one laboratory, by 39% on average (12 too low), where our limit for passing is 50%, and gave about half of the one magnet's. It differed from 12 less certain values by a factor of 1.5 on average. An earlier study of this model missed a stricter limit on more films. Lines are unchecked. No compound has a firm check. The indices count a conventional cell whose a, b and c are 9.62, 9.62 and 4.94 Å."], "members": [{"member": "(001), with the current along [100]", "r²SCAN": 50.1, "PBEsol": 51.5, "RPBE": 57.9, "r²SCAN with spin–orbit coupling": 61.1}, {"member": "(001), with the current at right angles to [100]", "r²SCAN": 50.1, "PBEsol": 51.5, "RPBE": 57.9, "r²SCAN with spin–orbit coupling": 61.1}, {"member": "(100), with the current along [001]", "r²SCAN": 61.6, "PBEsol": 63.5, "RPBE": 71.3, "r²SCAN with spin–orbit coupling": 85.2}, {"member": "(100), with the current at right angles to [001]", "r²SCAN": 53.9, "PBEsol": 55.3, "RPBE": 61.8, "r²SCAN with spin–orbit coupling": 65.1}, {"member": "(110), with the current along [001]", "r²SCAN": 61.4, "PBEsol": 63.3, "RPBE": 71.1, "r²SCAN with spin–orbit coupling": 84.8}, {"member": "(110), with the current at right angles to [001]", "r²SCAN": 50.3, "PBEsol": 51.7, "RPBE": 58.2, "r²SCAN with spin–orbit coupling": 61.6}, {"member": "(101), with the current along [11-1]", "r²SCAN": 52.9, "PBEsol": 54.3, "RPBE": 60.9, "r²SCAN with spin–orbit coupling": 65.0}, {"member": "(101), with the current at right angles to [11-1]", "r²SCAN": 52.5, "PBEsol": 53.9, "RPBE": 60.5, "r²SCAN with spin–orbit coupling": 64.4}, {"member": "(111), with the current along [10-1]", "r²SCAN": 54.5, "PBEsol": 55.9, "RPBE": 62.6, "r²SCAN with spin–orbit coupling": 67.8}, {"member": "(111), with the current at right angles to [10-1]", "r²SCAN": 53.1, "PBEsol": 54.5, "RPBE": 61.1, "r²SCAN with spin–orbit coupling": 65.7}], "agreement": {"margin": 0.6, "all methods": {"on_each_member's_sign": {"agree": 10, "disagree": 0}, "on_each_pair's_order": {"agree": 35, "disagree": 0, "too_close_to_tell": 10}}, "PBEsol against r²SCAN": {"on_each_member's_sign": {"agree": 10, "disagree": 0}, "on_each_pair's_order": {"agree": 37, "disagree": 0, "too_close_to_tell": 8}, "mean_difference": 1.5, "mean_absolute_difference_as_percent_of_the_mean_size": 2.8, "mean_absolute_difference_in_changes_between_members_as_percent_of_their_mean_size": 3.8}, "RPBE against r²SCAN": {"on_each_member's_sign": {"agree": 10, "disagree": 0}, "on_each_pair's_order": {"agree": 37, "disagree": 0, "too_close_to_tell": 8}, "mean_difference": 8.29, "mean_absolute_difference_as_percent_of_the_mean_size": 15.3, "mean_absolute_difference_in_changes_between_members_as_percent_of_their_mean_size": 15.2}, "r²SCAN with spin–orbit coupling against r²SCAN": {"on_each_member's_sign": {"agree": 10, "disagree": 0}, "on_each_pair's_order": {"agree": 35, "disagree": 0, "too_close_to_tell": 10}, "mean_difference": 14.1, "mean_absolute_difference_as_percent_of_the_mean_size": 26.2, "mean_absolute_difference_in_changes_between_members_as_percent_of_their_mean_size": 103.3}}}]}